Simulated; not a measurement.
{"formula": "LiBa2ReN4", "space_group": "P2_1/m", "property": "surface energy and band edges", "of": {"face": "(1 0 -1)", "termination": "Ba, with Li at 0.19 Å beneath it as cut"}, "method": {"name": "r²SCAN on a slab, with HSE06 for the band edges that are marked so", "program": "dft", "known_error": "In our tests on ten faces, ionisation energies were on average 0.4 eV off in HSE06 and 0.8 in r²SCAN, and up to 1.1 and 1.7 too low (MgO), and seven faces' affinities 0.3 and 0.4 eV off on average, and up to 0.9 and 1.2; the surface energy is untested."}, "notes": ["The cut breaks 12.3 Ba–N (2.98 to 3.09 Å) bonds per nm², for the two new faces together.", "The slab is bare and stoichiometric. A learned potential (PET-OMat) chose its cut and starting positions, from which r²SCAN relaxed it, with its middle held. A reconstruction may have been missed.", "The values leave out spin–orbit coupling.", "The remaining notes are on the crystal's structure and ground state.", "The gap in r²SCAN is typically 20 to 30% too narrow, by our tests."], "structure": {"cell": {"a": 6.54, "b": 6.002, "c": 7.485, "beta": 109.71}, "sites": [["Li", "2e", 0.15, 0.25, 0.3644], ["Ba", "2e", 0.6912, 0.25, 0.4217], ["Ba", "2e", 0.7647, 0.25, 0.946], ["Re", "2e", 0.2073, 0.25, 0.7861], ["N", "2e", 0.3727, 0.25, 0.0337], ["N", "2e", 0.3793, 0.25, 0.6343], ["N", "4f", 0.032, 0.0077, 0.7347]], "relaxed_in": "r²SCAN", "starting_structure": "a calculated one from the Materials Project", "slab": {"atoms": 48, "thickness_A": 17.0, "surface_cell": {"a": 6.0, "b": 8.11, "gamma": 90.0}}}, "values": {"surface_energy_J_per_m2": 0.34, "ionisation_energy_eV": 2.81, "electron_affinity_eV": 0.62, "ionisation_energy_hse06_eV": 3.22, "electron_affinity_hse06_eV": 0.39, "tensile_surface_stress_averaged_over_directions_N_per_m": 0.8, "outer_atoms_move_out_from_slab_middle_A": {"Ba": -0.07}}, "ground_state": {"method": "r²SCAN", "program": "dft", "energy_above_hull_meV_per_atom": 0, "magnetic_order": "none"}, "run_times": {"this_property": ["The learned potential PET-OMat, first guess at the structure, which DFT may not use (16 atoms): 7 s on 4 vCPUs (Intel Xeon).", "The learned potential PET-OMat, screening and relaxations of candidate slabs, 3 runs (at most 128 atoms): from 73 s (1 face) to 9.0 min (13 faces) on 16 vCPUs (AMD EPYC), summing to 12 min.", "r²SCAN relaxation in a fixed cell, 6 runs (cell with vacuum): from 17 s (32 atoms, 9 k-points, 6 steps) to 30 s (48 atoms, 9 k-points, 8 steps) on 16 vCPUs (Intel Xeon), summing to 2.5 min.", "r²SCAN single point, 5 runs (cell with vacuum): from 14 s (32 atoms, 12 k-points) to 37 s (48 atoms, 16 k-points) on 16 vCPUs (Intel Xeon), summing to 2.1 min.", "r²SCAN single point, 7 runs: from 15 s (16 atoms, 48 k-points) to 53 s (32 atoms, 12 k-points, cell with vacuum) on 4 vCPUs (Intel Xeon), summing to 3.0 min.", "r²SCAN single point with band energies, 3 runs (48 atoms, bands at 16 k-points, cell with vacuum): from 43 s (12 k-points) to 62 s (16 k-points) on 16 vCPUs (Intel Xeon), summing to 2.7 min.", "r²SCAN single point with band energies, 2 runs (16 atoms, bands at 1 k-point): 9 s (24 k-points) and 15 s (36 k-points) on 4 vCPUs (Intel Xeon).", "HSE06 single point with band energies (16 atoms, 36 k-points, bands at 2 k-points): 22 s on 16 vCPUs (Intel Xeon).", "HSE06 single point, 3 runs (32 atoms, 4 k-points, cell with vacuum): 29 to 42 s each on 16 vCPUs (Intel Xeon), summing to 1.8 min.", "Together these used 5.9 vCPU-hours.", "These runs were for 3 cuts of its faces together."]}}